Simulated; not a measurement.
{"formula": "Cu2HgSnTe2S2", "space_group": "Fmm2", "property": "band gap", "method": {"name": "HSE06, without phonons or spin–orbit coupling, but for the values that name the coupling", "program": "dft", "known_error": "In our tests on 80 compounds of Cu or Ag, HSE06 missed the measured gap by 0.35 eV on average, and was usually too narrow."}, "notes": ["The change that spin–orbit coupling makes to the gap is from HSE06 made self-consistent with it.", "Coordinates of k are in the reciprocal axes of the conventional cell.", "The remaining notes are on the crystal's structure and ground state.", "r²SCAN+rVV10 puts Cu's and Ag's filled d levels too high, so such a compound's gap is typically 0.6 to 1.1 eV too narrow, and can close."], "caution": "Some of these results are doubtful; see the notes after them.", "structure": {"cell": {"a": 8.352, "b": 8.325, "c": 11.6}, "sites": [["Cu", "8b", 0.25, 0.25, 0], ["Hg", "4a", 0, 0, 0.2145], ["Sn", "4a", 0, 0, 0.7156], ["Te", "8d", 0.2477, 0, 0.8709], ["S", "8c", 0, 0.2385, 0.5868]], "relaxed_in": "r²SCAN+rVV10", "starting_structure": "a calculated one from the Open Quantum Materials Database"}, "values": {"band_gap_eV": 0.29, "gap_type": "direct", "valence_top_at": "Γ", "conduction_bottom_at": "Γ", "least_direct_gap_eV": 0.29, "band_gap_with_spin_orbit_eV": 0.21, "gap_type_with_spin_orbit": "indirect, but nearly direct", "least_direct_gap_with_spin_orbit_eV": 0.23}, "ground_state": {"method": "r²SCAN+rVV10", "program": "dft", "energy_above_hull_meV_per_atom": 78, "band_gap_eV": 0.0, "band_gap_with_spin_orbit_eV": 0.0, "magnetic_order": "none"}, "notes_on_the_results": {"notes": ["The conduction bands are as low at the zone-boundary point k = (0, 1, 0), to within 0.01 eV.", "In so narrow a gap the coupling may have inverted the bands, which this calculation doesn't check."]}, "run_times": {"this_property": ["HSE06 single point with band energies, 3 runs (8 atoms, 75 k-points, bands at 4 k-points): 33 to 36 s each on 16 vCPUs (AMD EPYC), summing to 1.8 min.", "HSE06 single point (8 atoms, 75 k-points): 53 s on 16 vCPUs (AMD EPYC).", "HSE06+SOC single point with band energies, 8 runs (8 atoms, 75 k-points): from 3.0 min (bands at 4 k-points) to 4.7 min (bands at 15 k-points) on 32 vCPUs (AMD EPYC), summing to 30 min.", "Together these used 16 vCPU-hours."]}}